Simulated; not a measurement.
{"formula": "NbS2", "space_group": "P6_3mc", "property": "orbital make-up of the electronic states", "method": {"name": "r²SCAN+rVV10, with Löwdin's projections of the states", "program": "our DFT code", "known_error": "In our tests on 61 crystals, our DFT code and VASP agreed within 0.05 eV on a centre and 1 point on a share nine times in ten, but another choice of orbitals often changes a share by 10 to 60% of itself, and typically moves a centre by 0.1 eV, or by 0.3 for an early metal's d and 0.7 for a metal's p."}, "notes": ["Our DFT code projects the states on free atoms' orbitals, made orthogonal by Löwdin's method, and our own script averages over energy, so counts and shares are approximate.", "A shell's centre is the mean energy of the middle 80% of its filled states, over all its element's atoms, and its marks are the means around their 10% and 90% points. Its count includes its share of the bonds, so a formally empty shell has one too.", "Energies are from the Fermi level, and states are counted down to −17 eV. A shell may have gaps between its marks, so its centre is a mean and needn't be a level. Weight in a distant band can pull a mark far out, and the centre too.", "Densities of states are of both spins, and are converged to about 5%, except beside narrow peaks and in dips. Those at the Fermi level are averaged over about 0.1 eV, so beside a steep edge they take in its tail.", "The rest of the states lies in shells that aren't named, such as most elements' outer s, or in no orbital, as between the atoms. Most metals' empty p shells aren't projected on, so their neighbours' counts and shares take in part of that weight.", "The remaining notes are on the crystal's structure and ground state.", "r²SCAN+rVV10 can give a metal moments that are too large, or that the real one lacks, and can choose the wrong order."], "caution": "The crystal's structure or ground state is in some doubt; see the notes after the results.", "values": {"filled_shells": {"Nb 4d": {"electrons_per_atom": 4.0, "centre_eV": null, "lower_mark_eV": null, "upper_mark_eV": -0.6}, "S 3p": {"electrons_per_atom": 4.4, "centre_eV": -3.2, "lower_mark_eV": -5.2, "upper_mark_eV": -1.4}}, "states_at_the_fermi_level_per_eV_per_atom": 0.49, "mean_states_per_eV_per_atom_in_ranges_from_the_fermi_level": {"−1.5 to 0 eV": 0.41, "−0.3 to 0 eV": 0.22, "0 to 0.3 eV": 0.63, "0 to 1.5 eV": 0.22}, "shares_at_the_fermi_level_percent": {"Nb 4d": 76, "S 3p": 19, "the rest": 6}, "states_at_the_fermi_level_per_eV_per_atom_of_its_element": {"Nb 4d": 1.11, "S 3p": 0.14}}, "structure": {"cell": {"a": 3.344, "c": 24.356}, "sites": [["Nb", "2b", "1/3", "2/3", 0], ["Nb", "2b", "1/3", "2/3", 0.2485], ["S", "2a", 0, 0, 0.0638], ["S", "2a", 0, 0, 0.4358], ["S", "2b", "1/3", "2/3", 0.6846], ["S", "2b", "1/3", "2/3", 0.8126]], "relaxed_in": "r²SCAN+rVV10", "starting_structure": "a calculated one from the Alexandria database"}, "ground_state": {"method": "r²SCAN+rVV10", "program": "our DFT code", "energy_above_hull_meV_per_atom": 0, "magnetic_order": "ferromagnetic", "kind_of_order_is_decided_in_this_method": false}, "notes_on_the_results": {"notes": ["Part of Nb 4d lies far down, among the s bands, which pull its lower mark down to −9.3 eV, and can pull its centre too, which comes out at −3.35 eV, so neither is given as a value.", "Within 1.5 eV of the Fermi level the density of states, per eV and atom and averaged over about 0.1 eV, is highest (0.82) at the lower end of that range. Within 1.5 eV of the Fermi level it is lowest (0.021) at +1.45 eV.", "The remaining notes are on the crystal's structure and ground state.", "The crystal's relaxation moved far from the starting structure.", "The crystal's relaxation began in space group C222_1 with 12 atoms in the primitive cell, and didn't keep that symmetry, though it ended within 0.03 Å of some that it had lacked.", "The magnetic order is undecided, since the lowest states are too close to rank with confidence."]}, "run_times": {"this_property": ["Our DFT code, r²SCAN+rVV10 single point with density of states (12 atoms, 432 k-points, 1,587-point k-mesh for the density of states, spin-polarised): 5.7 min on 16 vCPUs (AMD EPYC)."]}}